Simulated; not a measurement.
{"formula": "Nb5Ga3", "space_group": "I4/mcm", "property": "relaxed structure and ground state", "method": {"name": "AM05", "program": "VASP 6.6.1", "in_general": "The crystal is relaxed with density functional theory in VASP, a plane-wave PAW code, using AM05, a GGA functional, with spin. DFT starts from a learned potential's guess (PET-MAD or PET-OMat) where that lies near the starting structure, and from the starting structure too where the guess goes far. A few collinear magnetic orders are tried wherever a moment survives, and the relaxation keeps the starting symmetry unless such an order lowers it. All this is at 0 K, for perfectly ordered crystals, without zero-point energy, spin–orbit coupling, a Hubbard U or long-range dispersion forces. VASP gives the energies, forces and stresses, and our own optimiser moves the atoms and the cell, with the stress corrected for the finite cutoff."}, "values": {"volume_Å3_per_atom": 16.41, "density_g_per_cm3": 8.52, "formation_energy_eV_per_atom": -0.383, "band_gap_eV": 0.0, "magnetic_order": "none"}, "structure": {"cell": {"a": 10.234, "c": 5.013}, "sites": [["Nb", "4b", 0, 0.5, 0.25], ["Nb", "16k", 0.0763, 0.2209, 0], ["Ga", "4a", 0, 0, 0.25], ["Ga", "8h", 0.1653, 0.6653, 0]], "relaxed_in": "AM05", "starting_structure": "a calculated one from the Alexandria database", "before_relaxation": {"space_group": "I4/mcm", "cell": {"a": 10.311, "c": 5.068}, "sites": [["Nb", "4b", 0, 0.5, 0.25], ["Nb", "16k", 0.0754, 0.2207, 0], ["Ga", "4a", 0, 0, 0.25], ["Ga", "8h", 0.1652, 0.6652, 0]]}}, "notes_on_the_results": {"notes": ["Relaxed Nb₅Ga₃: space group I4/mcm, 16 atoms in the primitive cell, 16.41 Å³ per atom, 8.52 g/cm³", "Neighbours: Nb1 has 10 Nb (2 at 2.51 and 8 at 3.22 Å) and 4 Ga at 2.70 Å. Nb2 has 6 Ga at 2.70 to 2.91 Å and 9 Nb at 2.94 to 3.38 Å. Ga1 has 2 Ga at 2.51 Å and 8 Nb at 2.70 Å. Ga2 has 10 Nb at 2.70 to 2.91 Å.", "Formation energy: −0.383 eV per atom, from bcc Nb (space group Im-3m) and α-Ga (space group Cmce).", "Magnetism: no moments. No lower state came from starting with parallel spins.", "Band gap (AM05): none, so it is a metal. The density of states at the Fermi level, averaged over about 0.1 eV, is 0.58 per eV per atom."]}, "run_times": {"this_calculation": ["The learned potential PET-MAD, first guess at the structure, which DFT may not use (16 atoms): 9 s on 4 vCPUs (Intel Xeon).", "VASP, AM05 single point, 4 runs (16 atoms): from 41 s (81 k-points, light settings) to 1.9 min (81 k-points, spin-polarised, light settings) on 32 vCPUs (AMD EPYC), summing to 5.1 min.", "The learned potential PET-OMat, finite-difference Hessian to precondition DFT's relaxation, 2 runs (16 atoms): 9 to 11 s each on 4 vCPUs (Intel Xeon).", "VASP, AM05 relaxation, 2 runs (16 atoms): 2.6 min (81 k-points, 4 steps) and 4.7 min (180 k-points, 3 steps) on 32 vCPUs (AMD EPYC).", "VASP, AM05 single point with band energies (16 atoms, 160 k-points, bands at 82 k-points): 5.3 min on 32 vCPUs (Intel Xeon).", "Together these used 9.5 vCPU-hours."]}}